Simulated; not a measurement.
{"formula": "K2Ca4USi4O16", "space_group": "P-1", "property": "band gap", "method": {"name": "HSE06, without phonons or spin–orbit coupling, but for the values that name the coupling", "program": "dft", "known_error": "In our three tests on gaps that end in an empty f level, HSE06 without spin–orbit coupling lay 0 to 1.1 eV above the measured optical gap."}, "notes": ["The change that spin–orbit coupling makes to the gap is from HSE06 made self-consistent with it.", "Coordinates of k are in the reciprocal axes of the conventional cell."], "structure": {"cell": {"a": 6.644, "b": 6.693, "c": 9.689, "alpha": 98.32, "beta": 93.77, "gamma": 112.22}, "sites": [["K", "2i", 0.3287, 0.6811, 0.9578], ["Ca", "2i", 0.2257, 0.9676, 0.3878], ["Ca", "2i", 0.2592, 0.5148, 0.5725], ["U", "1a", 0, 0, 0], ["Si", "2i", 0.2445, 0.4787, 0.2648], ["Si", "2i", 0.3268, 0.0827, 0.7116], ["O", "2i", 0.0797, 0.5533, 0.3545], ["O", "2i", 0.1433, 0.3491, 0.1043], ["O", "2i", 0.1608, 0.9293, 0.1354], ["O", "2i", 0.1625, 0.155, 0.6202], ["O", "2i", 0.257, 0.0207, 0.8631], ["O", "2i", 0.3527, 0.3564, 0.3605], ["O", "2i", 0.3748, 0.8942, 0.6125], ["O", "2i", 0.439, 0.7046, 0.2384]], "relaxed_in": "r²SCAN", "starting_structure": "a measured one from the Crystallography Open Database"}, "values": {"band_gap_eV": 4.01, "gap_type": "direct", "valence_top_at": "Γ", "conduction_bottom_at": "Γ", "least_direct_gap_eV": 4.01, "band_gap_with_spin_orbit_eV": 3.9, "least_direct_gap_with_spin_orbit_eV": 3.9}, "ground_state": {"method": "r²SCAN", "program": "dft", "energy_above_hull_meV_per_atom": 3, "band_gap_eV": 2.32, "band_gap_with_spin_orbit_eV": 2.22, "magnetic_order": "none"}, "notes_on_the_results": {"notes": ["The conduction bands are as low at the zone-boundary point k = (0, 0, 0.5), to within 0.01 eV."]}, "run_times": {"this_property": ["HSE06 single point with band energies, 2 runs (27 atoms): 87 s (12 k-points, bands at 1 k-point) and 5.7 min (24 k-points, bands at 4 k-points) on 16 vCPUs (AMD EPYC).", "HSE06+SOC single point with band energies (27 atoms, 12 k-points, bands at 1 k-point): 7.1 min on 32 vCPUs (AMD EPYC).", "Together these used 5.7 vCPU-hours."]}}